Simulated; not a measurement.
{"formula": "GeTe", "space_group": "Pnma", "property": "quasiparticle band gap", "method": {"name": "G₀W₀ from r²SCAN, without phonons or spin–orbit coupling, but for the values that name the coupling", "program": "dft", "known_error": "In our tests on 16 semiconductors with heavy atoms, none an oxide, G₀W₀ from r²SCAN missed the measured band gap by 0.2 eV on average without spin–orbit coupling, and by 0.13 with it."}, "notes": ["For the gap with spin–orbit coupling, each band edge is moved as the coupling moves it in r²SCAN.", "The DFT code gives the quasiparticle levels, and our own scripts extrapolate them in plane waves and k-points and interpolate them onto a denser mesh of k-points.", "Coordinates of k are in the reciprocal axes of the conventional cell."], "caution": "The crystal's structure or ground state is in some doubt; see the notes after the results.", "values": {"band_gap_eV": 0.68, "gap_type": "indirect", "valence_top_at": "near k = (0, 0, 0.38)", "conduction_bottom_at": "near k = (0, 0, 0.12)", "least_direct_gap_eV": 1.0, "least_direct_gap_at": "Γ", "numerical_error_eV": 0.07, "quasiparticle_weight_at_valence_top": 0.77, "quasiparticle_weight_at_conduction_bottom": 0.77, "gap_between_the_same_states_in_r²SCAN_eV": 0.32, "gap_between_the_same_states_with_bare_exchange_eV": 3.9, "band_gap_with_spin_orbit_eV": 0.63, "least_direct_gap_with_spin_orbit_eV": 0.95}, "measured": ["Measured on GeTe (R3m): optical gap 0.8 eV (crystalline, approximate absorption edge, probably Burstein-shifted above the true gap).", "Measured on GeTe (amorphous): optical gap 0.7 eV (298 K, Tauc gap)."], "structure": {"cell": {"a": 11.815, "b": 4.14, "c": 4.635}, "sites": [["Ge", "4c", 0.1299, 0.25, 0.0945], ["Te", "4c", 0.358, 0.25, 0.9925]], "relaxed_in": "r²SCAN+rVV10", "starting_structure": "a calculated one from the Materials Project"}, "ground_state": {"method": "r²SCAN+rVV10", "program": "dft", "energy_above_hull_meV_per_atom": 57, "band_gap_eV": 0.3, "band_gap_with_spin_orbit_eV": 0.26, "magnetic_order": "none"}, "notes_on_the_results": {"notes": ["G₀W₀ starts from r²SCAN without rVV10, whose gap on this structure is 0.32 eV.", "On 64 k-points, with the screening and the empty bands cut off at 100 eV, G₀W₀'s gap is an unconverged 0.51 eV. Extrapolating the mesh, from 30 and 64 points, changes that by +0.04 eV. Extrapolating the basis, by runs with harder PAW files and cutoffs of up to 260 eV on a coarser mesh, and by a remainder that is fitted to higher cutoffs in small cells, changes it by +0.13 eV. An edge lies between the mesh's points, where the correction is interpolated. The numerical error is about ±0.07 eV, mostly from the basis.", "The remaining notes are on the crystal's structure and ground state.", "Started from a learned potential's guess instead, DFT relaxes the crystal into another form, with space group Pnma and 26.71 Å³ per atom, which is 15 meV per atom lower.", "The crystal lies 57 meV per atom above another structure of this formula, one from Alexandria in space group R-3m.", "Another structure of this formula, one from the Materials Project in space group R3m, lies 32 meV per atom below the crystal."]}, "run_times": {"this_property": ["G₀W₀@r²SCAN quasiparticle energies with their ground state, 4 runs (8 atoms): from 14 s (4 k-points, 575 bands, 100 eV screening cutoff) to 66 s (4 k-points, 1,151 bands, 165 eV screening cutoff) on 4 vCPUs (AMD EPYC), summing to 2.9 min.", "G₀W₀@r²SCAN quasiparticle energies with their ground state, 2 runs (8 atoms): 43 s (64 k-points, 575 bands, 100 eV screening cutoff) and 57 s (4 k-points, 2,219 bands, 260 eV screening cutoff) on 16 vCPUs (AMD EPYC).", "r²SCAN+rVV10 single point with band energies, 2 runs (8 atoms, 100 k-points): 10 s (bands at 4 k-points) and 11 s (bands at 23 k-points) on 4 vCPUs (AMD EPYC).", "r²SCAN single point, 2 runs (8 atoms): 10 s (36 k-points) and 14 s (168 k-points) on 4 vCPUs.", "r²SCAN single point with band energies (8 atoms, 100 k-points, bands at 125 k-points): 10 s on 16 vCPUs (AMD EPYC).", "r²SCAN single point with band energies, 3 runs (8 atoms, 100 k-points): from 10 s (bands at 19 k-points) to 11 s (bands at 28 k-points) on 4 vCPUs (AMD EPYC), summing to 31 s.", "r²SCAN+SOC single point with band energies (8 atoms, 72 k-points, with a search for the band edges over many further k-points): 19 s on 16 vCPUs (AMD EPYC).", "Together these used 51 vCPU-minutes."]}}